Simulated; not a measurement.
{"title": "On amorphous SiO₂ with 1.4 free OH per nm², BCl₃ converts the oxide: one Si atom leaves with Cl ligands, and the rest of the reagent stays", "sort": "conversion", "process": "A model of a step in thermal atomic layer etching. Materials and reagents are varied systematically, so this pair needn't be a known or workable etch.", "surface": "amorphous SiO₂ with 1.4 free OH per nm². The reacting atom is one of the top Si atoms, chosen for its low coordination. It starts with 4 O as neighbours.", "notation": "Each energy is that of its equation's right side less the left, so it's negative where energy is released. What isn't in square brackets is a gas.", "series": [{"series": "On oxides, BCl₃ converts the oxide: a metal atom leaves with Cl ligands, and the rest of the reagent stays", "what_changes": "the surface", "here": "amorphous SiO₂ with 1.4 free OH per nm²"}, {"series": "On amorphous SiO₂ with 1.4 free OH per nm², a reagent converts the oxide: one Si atom leaves with Cl ligands, and the rest of the reagent stays", "what_changes": "the reagent", "here": "BCl₃"}, {"series": "On amorphous SiO₂ with 1.4 free OH per nm², MCl₃ converts the oxide: one Si atom leaves with Cl ligands, and the rest of the reagent stays", "what_changes": "the central atom M", "here": "B"}], "method": {"slab": "The slab was cut from a glass that the learned potential PET-MAD-S 1.6 quenched from the melt, and that r²SCAN+rVV10 relaxed to zero stress. Its lower part is held, and the cut bonds there are capped with H or OH. That potential chose which silanols to condense, and annealed the top, and r²SCAN+rVV10 then chose among several forms. For this record DFT relaxed all but the 34 held atoms of the slab's 95 (Si₂₉H₈O₅₈), in a periodic cell of 12.05 by 12.04 Å at 91° (1.45 nm²) that is 30 Å high.", "dft": "Plane-wave PAW DFT in our DFT code, with a cutoff of 570 eV (around which the plane waves fade out), the Γ point alone, Gaussian smearing of 0.02 eV and a dipole correction. Each gas is one molecule in a box, at the same cutoff. Structures were converged on r²SCAN+rVV10's own forces, to 0.03 eV/Å unless a doubt says otherwise, by our optimiser, in which a learned potential only chooses the next point. Each energy is then a single point with a search for lower electronic states, magnetic ones included. The values in HSE06-D3(BJ), rev-vdW-DF2, RPBE and ωB97M-V are such single points on r²SCAN+rVV10's structures, and not those methods' own minima or saddles. RPBE has no dispersion term, so can put a state that dispersion binds, as it does a large adsorbed molecule, far too high.", "search": "Each changed surface was searched with the potential PET-MAD-S 1.6, learned from r²SCAN without spin, with D3(BJ) added, in 480 relaxations from random starts, short hot dynamics, ligands placed anew and hops of anions. Only forms in which every ligand is whole and bonded to some metal atom or the new centre, and no other metal atom has moved by over 1.6 Å, were counted. None was counted in which a bridge between two other Si has opened. Those counts include a deeper search, from new starts and with more moves of anions, for the surface with 2 B in place of its Si atom, and 2 Cl adsorbed. Molecules' shapes and spins were searched with the learned potential OrbMol-v2. DFT relaxed the lowest one or few of each, and its own lowest is given. A lower form may exist."}, "known_errors": ["This sort of step hasn't been checked against measurements on surfaces.", "A search with twice the effort and another seed led DFT to a form of one of the changed surfaces over 0.1 eV lower in 11 of 46 repeated cases (by up to 1.33 eV). Those repeats were made without any deeper search. On halides, slabs with 1.5 to 2.1 times the atoms changed 12 cases' energies by 0.076 eV on average (2.1% of their mean size), and by at most 0.22. VASP, on the same structures and where it found the same total moments, changed 26 cases' energies by 0.035 eV on average (1.3% of their mean size), and by at most 0.18. A finer k-mesh changed 24 cases' energies by 0.007 eV on average (0.2% of their mean size), and by at most 0.08.", "With two or more ligands on the atom, one search alone can miss a far lower form. ", "Molecules and crystals passed our check of the changes between like cases, against measured or tabulated enthalpies, which include the vibrations that these energies lack. r²SCAN+rVV10's mean errors, with their shares of the enthalpies' mean size, were 0.17 eV (5%) for 19 sublimations of halides, 0.10 eV (9%) for 13 gaseous dimers and adducts, 0.31 eV (33%) for 9 gas reactions that each exchange two to four F for Cl (half of it from InF₃ alone) and 0.33 eV (35%) for 4 reactions that form gaseous acetylacetonates. In the first two groups its values mostly lie above the enthalpies. On r²SCAN+rVV10's structures the four shares were 4, 8, 50 and 52% in HSE06-D3(BJ); 11, 10, 39 and 46% in rev-vdW-DF2; 43, 42, 41 and 53% in RPBE; 4, 5, 35 and 24% in ωB97M-V.", "Energies are electronic ones, extrapolated to no smearing, with no zero-point, thermal or entropy terms and no spin–orbit coupling. They hold for this slab and coverage, and the slab's size wasn't varied for this case.", "These are differences between minima. No barrier was calculated, nor any decomposition of the ligands, and each gas is the one written molecule, though some would condense or form larger ones.", "A conversion counts from the free reagent and the bare surface, so it includes the binding of all that stays. The merely adsorbed reagent may lie far lower, so a negative value doesn't show that the oxide is etched."], "doubts": ["This is one patch of 1.5 nm² of one glass, whose sites differ from each other and from other patches'. It has strained small rings, and hollows about 5 Å deep. Its two silanols are a vicinal pair, with no hydrogen bond. One top Si is strongly flattened, and may be unusually reactive.", "The reacting Si is in a strained three-membered ring, so it's probably more reactive than most of a silica surface."], "values": [{"quantity": "energy of the conversion", "definition": "[the starting surface] + 2 BCl₃ → [the surface with 2 B in place of its Si atom, and 2 Cl adsorbed] + SiCl₄", "eV": {"r²SCAN+rVV10": -2.91, "HSE06-D3(BJ)": -2.96, "rev-vdW-DF2": -2.66, "RPBE": -2.02, "ωB97M-V": -2.94}, "agreement": "The 4 methods with dispersion agree on the sign, and span 0.30 eV, or 10% of r²SCAN+rVV10's value. RPBE, without dispersion, has the same sign as r²SCAN+rVV10."}], "notes": ["In the search for the surface with 2 B in place of its Si atom, and 2 Cl adsorbed, the learned potential met a form 1.54 eV below its own lowest, in which a bridge between two other Si had opened, and which DFT didn't calculate. That form was passed over, so the state may be metastable.", "In the converted surface, 1 of the surface's own O has changed site. That state's energy includes this, on which the methods can differ much."], "states": {"about": "All of these are r²SCAN+rVV10's, unless a key names another method. An atom's number is its place in the cell, and a bonded neighbour is any atom within about 1.3 times the sum of the covalent radii. A slab's gap and edges are those of the whole thin slab at its k-points, surface states and underside included, so they aren't the material's own. Where a molecule has no bound empty level, its LUMO is a state of its box. The dipole is the whole cell's, and is positive where its positive end is on top. Numbers differ from state to state. Positions are those of the reacting atom, its ligands and their bonded neighbours, or of the atoms around a vacancy, with the vacuum along +z.", "each": [{"state": "the starting surface", "formula": "Si₂₉H₈O₅₈", "bonded_neighbours_Å": {"Si79": "O94 1.62, O70 1.62, O68 1.65, O80 1.67"}, "bonds_that_tie_it_to_the_surface_Å": {"Si79": [1.62, 1.65, 1.67]}, "bader_charges_e": {"Si79": 3.34}, "gap_eV": {"r²SCAN+rVV10": 5.78, "HSE06-D3(BJ)": 6.88}, "band_edges_from_the_vacuum_eV": {"r²SCAN+rVV10": {"highest_filled": -7.85, "lowest_empty": -2.07}, "HSE06-D3(BJ)": {"highest_filled": -8.77, "lowest_empty": -1.89}}, "dipole_e_Å": -0.31, "positions_Å": "O68 11.74 6.12 13.35; O70 9.80 6.16 15.10; Si79 11.40 6.35 14.95; O80 12.15 7.78 15.38; O94 12.05 5.18 15.87"}, {"state": "BCl₃", "formula": "BCl₃", "bonded_neighbours_Å": {"B1": "Cl4 1.74, Cl3 1.74, Cl2 1.74"}, "bader_charges_e": {"B1": 2.12, "Cl4": -0.71}}, {"state": "the surface with 2 B in place of its Si atom, and 2 Cl adsorbed", "formula": "B₂Si₂₈H₈O₅₈Cl₂", "other_starts_relaxed_by_dft_lie_higher_by_eV": [0.0, 0.14, 0.29, 0.44], "bonded_neighbours_Å": {"B95": "O93 1.35, O79 1.35, Cl98 1.77", "B96": "O70 1.35, O68 1.36, Cl97 1.79"}, "bonds_that_tie_it_to_the_surface_Å": {"B95": [1.35], "B96": [1.35, 1.36]}, "ligands'_bonds_to_metal_atoms_Å": ["Cl: Cl97–B96 1.79", "Cl: Cl98–B95 1.77"], "bader_charges_e": {"B95": 2.35, "B96": 2.36, "Cl97": -0.73, "Cl98": -0.75, "sum over the ligands": -1.48}, "gap_eV": {"r²SCAN+rVV10": 6.04, "HSE06-D3(BJ)": 6.96}, "band_edges_from_the_vacuum_eV": {"r²SCAN+rVV10": {"highest_filled": -8.09, "lowest_empty": -2.05}, "HSE06-D3(BJ)": {"highest_filled": -8.82, "lowest_empty": -1.86}}, "dipole_e_Å": -0.47, "positions_Å": "O68 11.59 5.93 13.19; O70 9.85 4.94 14.50; O79 12.72 8.45 16.10; O93 10.57 7.77 15.46; B95 11.47 8.05 16.43; B96 11.13 5.29 14.30; Cl97 12.29 4.76 15.55; Cl98 11.04 7.92 18.14"}, {"state": "SiCl₄", "formula": "SiCl₄", "bonded_neighbours_Å": {"Si1": "Cl3 2.02, Cl2 2.02, Cl5 2.02, Cl4 2.02"}, "bader_charges_e": {"Si1": 3.03, "Cl2": -0.76, "Cl3": -0.76, "Cl4": -0.76, "Cl5": -0.76}, "homo_lumo_gap_eV": {"r²SCAN+rVV10": 7.09, "HSE06-D3(BJ)": 7.9}, "positions_Å": "Si1 8.27 8.19 8.22; Cl2 9.40 6.59 7.73; Cl3 6.59 7.57 9.15; Cl4 9.31 9.40 9.46; Cl5 7.77 9.21 6.54"}]}, "run_times": ["r²SCAN+rVV10 relaxation in our DFT code, with the learned potential PET-MAD choosing the steps, 6 runs (95 to 98 atoms): 52 to 143 s each on 16 vCPUs (AMD EPYC, Intel Xeon).", "r²SCAN+rVV10 single point in our DFT code, with a search for lower electronic states, 6 runs (95 to 98 atoms): 61 to 163 s each on 16 vCPUs (AMD EPYC, Intel Xeon).", "search for low forms with the learned potential PET-MAD and D3(BJ), 5 runs (95 to 98 atoms): 2,087 to 6,068 s each on 16 vCPUs (AMD EPYC).", "rev-vdW-DF2 single point in our DFT code, with a search for lower electronic states, 2 runs (95 to 98 atoms): 60 to 82 s each on 16 vCPUs (AMD EPYC, Intel Xeon).", "RPBE single point in our DFT code, with a search for lower electronic states, 2 runs (95 to 98 atoms): 34 to 40 s each on 16 vCPUs (AMD EPYC, Intel Xeon).", "HSE06-D3(BJ) single point in our DFT code, with a search for lower electronic states (95 atoms): 17 s on one H200.", "ωB97M-V single point in our DFT code, with a search for lower electronic states (95 atoms): 24 s on one H200.", "search for a molecule's low forms with the learned potential OrbMol-v2, 2 runs (4 to 5 atoms): 10 to 13 s each on 8 vCPUs (AMD EPYC).", "r²SCAN+rVV10 relaxation of a molecule in our DFT code, with the learned potential OrbMol-v2 choosing the steps, 2 runs (4 to 5 atoms): 14 to 17 s each on 16 vCPUs (AMD EPYC).", "r²SCAN+rVV10 single point of a molecule in our DFT code, with a search for lower electronic states, 2 runs (4 to 5 atoms): 31 to 34 s each on 8 vCPUs (AMD EPYC).", "rev-vdW-DF2 single point of a molecule in our DFT code, with a search for lower electronic states, 2 runs (4 to 5 atoms): 20 s each on 8 vCPUs (AMD EPYC).", "RPBE single point of a molecule in our DFT code, with a search for lower electronic states, 2 runs (4 to 5 atoms): 10 to 15 s each on 8 vCPUs (AMD EPYC).", "HSE06-D3(BJ) single point of a molecule in our DFT code, with a search for lower electronic states, 2 runs (4 to 5 atoms): 23 to 25 s each on 8 vCPUs (AMD EPYC).", "ωB97M-V single point of a molecule in our DFT code, with a search for lower electronic states, 2 runs (4 to 5 atoms): 87 to 93 s each on 8 vCPUs (AMD EPYC).", "HSE06-D3(BJ) single point in our DFT code, with a search for lower electronic states (98 atoms): 14 s on one H100.", "ωB97M-V single point in our DFT code, with a search for lower electronic states (98 atoms): 29 s on one H100."]}